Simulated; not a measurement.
{"series": "A free film of monoclinic (P2₁/c) HfO2 with (001) faces, 6 layers of cations thick, at its crystal's own lattice, with n × (NH3 taken up) on each face of the cell", "what_changes": "the number n", "about": "These values are gathered from the members' own records, and the series may have further members that aren't given here. A pair of members is compared in the methods that have both. The methods disagree on it if two put it in opposite orders, each by more than any stated margin, and it's otherwise too close to tell if one is within that margin. Signs are counted likewise. A percentage is null where the mean size is within the margin. Agreement between methods doesn't show that they're right.", "quantities": [{"quantity": "the mean surface energy of its two faces, against free NH3 at 0 K, in J/m²", "methods_and_checks": ["Single points, in VASP unless another code is named, on r²SCAN+rVV10 structures that the learned potential PET-MAD searched, at 0 K with static nuclei. One-shot HSE06 is HSE06's energy and levels on r²SCAN+rVV10's orbitals, without self-consistency. r²SCAN+rVV10's adsorption energies of water, with no vibrations, against 10 heats measured on oxides' powders: 39% off on average (our mark is 25%), and 10 are too large in size; the changes between them are 59% off (mark 50%), and 26 of 33 go the right way. This missed our marks. r²SCAN+rVV10's adsorption energies of water and ammonia, with no vibrations, against 6 from thermal desorption off single faces of TiO2 and MgO: 24% off on average (our mark is 25%), and 5 are too large in size; the changes between them are 40% off (mark 50%), and 6 of 6 go the right way. This met our marks. r²SCAN+rVV10's surface energies with water, against 7 measured on powders: 62% off on average (our mark is 25%), and 0 are too large in size; the changes between them are 92% off (mark 50%), and 13 of 17 go the right way. This missed our marks. A search with twice the effort, from another seed, found a lower form, by over 0.02 J/m², in 3 of 34 films with an ending or moved ions that keep their phase. The largest gain was 0.09 J/m², or 8% of their mean surface energy. The records give the forms so found, but a film with no such start may have missed as much."], "members": [{"member": "n = 1", "r²SCAN+rVV10": 1.002, "r²SCAN": 0.877, "PBEsol": 0.761, "LDA": 0.716, "one-shot HSE06": 0.839, "HSE06": 0.834}, {"member": "n = 2", "note": "The first empty level of the film lies so near the vacuum's that it may be a state of the vacuum.", "r²SCAN+rVV10": 0.452, "r²SCAN": 0.442, "PBEsol": 0.313, "LDA": 0.034, "one-shot HSE06": 0.518, "HSE06": 0.512}], "agreement": {"margin": 0.02, "all methods": {"on_each_member's_sign": {"agree": 2, "disagree": 0}, "on_each_pair's_order": {"agree": 1, "disagree": 0}}, "r²SCAN against r²SCAN+rVV10": {"on_each_member's_sign": {"agree": 2, "disagree": 0}, "on_each_pair's_order": {"agree": 1, "disagree": 0}, "mean_difference": -0.0675, "mean_absolute_difference_as_percent_of_the_mean_size": 9.3, "mean_absolute_difference_in_changes_between_members_as_percent_of_their_mean_size": 20.9}, "PBEsol against r²SCAN+rVV10": {"on_each_member's_sign": {"agree": 2, "disagree": 0}, "on_each_pair's_order": {"agree": 1, "disagree": 0}, "mean_difference": -0.19, "mean_absolute_difference_as_percent_of_the_mean_size": 26.1, "mean_absolute_difference_in_changes_between_members_as_percent_of_their_mean_size": 18.5}, "LDA against r²SCAN+rVV10": {"on_each_member's_sign": {"agree": 2, "disagree": 0}, "on_each_pair's_order": {"agree": 1, "disagree": 0}, "mean_difference": -0.352, "mean_absolute_difference_as_percent_of_the_mean_size": 48.4, "mean_absolute_difference_in_changes_between_members_as_percent_of_their_mean_size": 24.0}, "one-shot HSE06 against r²SCAN+rVV10": {"on_each_member's_sign": {"agree": 2, "disagree": 0}, "on_each_pair's_order": {"agree": 1, "disagree": 0}, "mean_difference": -0.0485, "mean_absolute_difference_as_percent_of_the_mean_size": 15.7, "mean_absolute_difference_in_changes_between_members_as_percent_of_their_mean_size": 41.6}, "HSE06 against r²SCAN+rVV10": {"on_each_member's_sign": {"agree": 2, "disagree": 0}, "on_each_pair's_order": {"agree": 1, "disagree": 0}, "mean_difference": -0.054, "mean_absolute_difference_as_percent_of_the_mean_size": 15.7, "mean_absolute_difference_in_changes_between_members_as_percent_of_their_mean_size": 41.5}}}, {"quantity": "the film's energy over the compound's usual crystal, against free NH3 at 0 K, in meV per cation", "methods_and_checks": ["Single points, in VASP unless another code is named, on r²SCAN+rVV10 structures that the learned potential PET-MAD searched, at 0 K with static nuclei. One-shot HSE06 is HSE06's energy and levels on r²SCAN+rVV10's orbitals, without self-consistency. r²SCAN+rVV10's adsorption energies of water, with no vibrations, against 10 heats measured on oxides' powders: 39% off on average (our mark is 25%), and 10 are too large in size; the changes between them are 59% off (mark 50%), and 26 of 33 go the right way. This missed our marks. r²SCAN+rVV10's adsorption energies of water and ammonia, with no vibrations, against 6 from thermal desorption off single faces of TiO2 and MgO: 24% off on average (our mark is 25%), and 5 are too large in size; the changes between them are 40% off (mark 50%), and 6 of 6 go the right way. This met our marks. r²SCAN+rVV10's surface energies with water, against 7 measured on powders: 62% off on average (our mark is 25%), and 0 are too large in size; the changes between them are 92% off (mark 50%), and 13 of 17 go the right way. This missed our marks. A search with twice the effort, from another seed, found a lower form, by over 0.02 J/m², in 3 of 34 films with an ending or moved ions that keep their phase. The largest gain was 0.09 J/m², or 8% of their mean surface energy. The records give the forms so found, but a film with no such start may have missed as much."], "members": [{"member": "n = 1", "r²SCAN+rVV10": 274.9, "r²SCAN": 240.6, "PBEsol": 208.8, "LDA": 196.3, "one-shot HSE06": 230.1, "HSE06": 228.7}, {"member": "n = 2", "note": "The first empty level of the film lies so near the vacuum's that it may be a state of the vacuum.", "r²SCAN+rVV10": 124.0, "r²SCAN": 121.1, "PBEsol": 85.8, "LDA": 9.3, "one-shot HSE06": 142.2, "HSE06": 140.4}], "agreement": {"margin": 3.0, "all methods": {"on_each_member's_sign": {"agree": 2, "disagree": 0}, "on_each_pair's_order": {"agree": 1, "disagree": 0}}, "r²SCAN against r²SCAN+rVV10": {"on_each_member's_sign": {"agree": 2, "disagree": 0}, "on_each_pair's_order": {"agree": 1, "disagree": 0}, "mean_difference": -18.6, "mean_absolute_difference_as_percent_of_the_mean_size": 9.3, "mean_absolute_difference_in_changes_between_members_as_percent_of_their_mean_size": 20.8}, "PBEsol against r²SCAN+rVV10": {"on_each_member's_sign": {"agree": 2, "disagree": 0}, "on_each_pair's_order": {"agree": 1, "disagree": 0}, "mean_difference": -52.1, "mean_absolute_difference_as_percent_of_the_mean_size": 26.1, "mean_absolute_difference_in_changes_between_members_as_percent_of_their_mean_size": 18.5}, "LDA against r²SCAN+rVV10": {"on_each_member's_sign": {"agree": 2, "disagree": 0}, "on_each_pair's_order": {"agree": 1, "disagree": 0}, "mean_difference": -96.6, "mean_absolute_difference_as_percent_of_the_mean_size": 48.5, "mean_absolute_difference_in_changes_between_members_as_percent_of_their_mean_size": 23.9}, "one-shot HSE06 against r²SCAN+rVV10": {"on_each_member's_sign": {"agree": 2, "disagree": 0}, "on_each_pair's_order": {"agree": 1, "disagree": 0}, "mean_difference": -13.3, "mean_absolute_difference_as_percent_of_the_mean_size": 15.8, "mean_absolute_difference_in_changes_between_members_as_percent_of_their_mean_size": 41.7}, "HSE06 against r²SCAN+rVV10": {"on_each_member's_sign": {"agree": 2, "disagree": 0}, "on_each_pair's_order": {"agree": 1, "disagree": 0}, "mean_difference": -14.9, "mean_absolute_difference_as_percent_of_the_mean_size": 15.7, "mean_absolute_difference_in_changes_between_members_as_percent_of_their_mean_size": 41.5}}}, {"quantity": "the film's gap, in eV", "methods_and_checks": ["Single points, in VASP unless another code is named, on r²SCAN+rVV10 structures that the learned potential PET-MAD searched, at 0 K with static nuclei. One-shot HSE06 is HSE06's energy and levels on r²SCAN+rVV10's orbitals, without self-consistency. The crystals' ionisation energies in HSE06, one-shot or self-consistent, against 9 from photoemission on oxides and GaN: 7% off on average (our mark is 10%), and 3 are too large in size; the changes between them are 71% off (mark 50%), and 24 of 27 go the right way. This missed our marks. A search with twice the effort, from another seed, found a lower form, by over 0.02 J/m², in 3 of 34 films with an ending or moved ions that keep their phase. The largest gain was 0.09 J/m², or 8% of their mean surface energy. The records give the forms so found, but a film with no such start may have missed as much. With hydrogen on the faces, the levels depend on which of several nearly tied arrangements is lowest. In 33 of our first 94 watered films with several forms, those within 0.1 eV of each other differed by over 0.5 eV in the vacuum's step, and by up to 1.9 eV, or 30% of an ionisation energy. One-shot gaps are wider than self-consistent ones by 10% in TiO2, 32% in CeO2, and within 5% of them in our other compounds that had both."], "members": [{"member": "n = 1", "r²SCAN+rVV10": 4.18, "one-shot HSE06": 5.35, "HSE06": 5.27}, {"member": "n = 2", "note": "The first empty level of the film lies so near the vacuum's that it may be a state of the vacuum.", "r²SCAN+rVV10": 3.78, "one-shot HSE06": 4.39, "HSE06": 4.3}], "agreement": {"margin": 0.05, "all methods": {"on_each_member's_sign": {"agree": 2, "disagree": 0}, "on_each_pair's_order": {"agree": 1, "disagree": 0}}, "one-shot HSE06 against r²SCAN+rVV10": {"on_each_member's_sign": {"agree": 2, "disagree": 0}, "on_each_pair's_order": {"agree": 1, "disagree": 0}, "mean_difference": 0.89, "mean_absolute_difference_as_percent_of_the_mean_size": 22.4, "mean_absolute_difference_in_changes_between_members_as_percent_of_their_mean_size": 140.0}, "HSE06 against r²SCAN+rVV10": {"on_each_member's_sign": {"agree": 2, "disagree": 0}, "on_each_pair's_order": {"agree": 1, "disagree": 0}, "mean_difference": 0.805, "mean_absolute_difference_as_percent_of_the_mean_size": 20.2, "mean_absolute_difference_in_changes_between_members_as_percent_of_their_mean_size": 142.5}}}, {"quantity": "the crystal's ionisation energy through the film's faces, as their mean, in eV", "methods_and_checks": ["Single points, in VASP unless another code is named, on r²SCAN+rVV10 structures that the learned potential PET-MAD searched, at 0 K with static nuclei. One-shot HSE06 is HSE06's energy and levels on r²SCAN+rVV10's orbitals, without self-consistency. The crystals' ionisation energies in HSE06, one-shot or self-consistent, against 9 from photoemission on oxides and GaN: 7% off on average (our mark is 10%), and 3 are too large in size; the changes between them are 71% off (mark 50%), and 24 of 27 go the right way. This missed our marks. A search with twice the effort, from another seed, found a lower form, by over 0.02 J/m², in 3 of 34 films with an ending or moved ions that keep their phase. The largest gain was 0.09 J/m², or 8% of their mean surface energy. The records give the forms so found, but a film with no such start may have missed as much. With hydrogen on the faces, the levels depend on which of several nearly tied arrangements is lowest. In 33 of our first 94 watered films with several forms, those within 0.1 eV of each other differed by over 0.5 eV in the vacuum's step, and by up to 1.9 eV, or 30% of an ionisation energy. One-shot gaps are wider than self-consistent ones by 10% in TiO2, 32% in CeO2, and within 5% of them in our other compounds that had both."], "members": [{"member": "n = 1", "r²SCAN+rVV10": 6.43, "one-shot HSE06": 7.17, "HSE06": 7.13}, {"member": "n = 2", "note": "The first empty level of the film lies so near the vacuum's that it may be a state of the vacuum.", "r²SCAN+rVV10": 4.55, "one-shot HSE06": 5.29, "HSE06": 5.21}], "agreement": {"margin": 0.05, "all methods": {"on_each_member's_sign": {"agree": 2, "disagree": 0}, "on_each_pair's_order": {"agree": 1, "disagree": 0}}, "one-shot HSE06 against r²SCAN+rVV10": {"on_each_member's_sign": {"agree": 2, "disagree": 0}, "on_each_pair's_order": {"agree": 1, "disagree": 0}, "mean_difference": 0.74, "mean_absolute_difference_as_percent_of_the_mean_size": 13.5, "mean_absolute_difference_in_changes_between_members_as_percent_of_their_mean_size": 0.0}, "HSE06 against r²SCAN+rVV10": {"on_each_member's_sign": {"agree": 2, "disagree": 0}, "on_each_pair's_order": {"agree": 1, "disagree": 0}, "mean_difference": 0.68, "mean_absolute_difference_as_percent_of_the_mean_size": 12.4, "mean_absolute_difference_in_changes_between_members_as_percent_of_their_mean_size": 2.1}}}, {"quantity": "the energy of the change from the bare film, against free NH3 at 0 K, in eV for each (NH3 taken up)", "methods_and_checks": ["Single points, in VASP unless another code is named, on r²SCAN+rVV10 structures that the learned potential PET-MAD searched, at 0 K with static nuclei. One-shot HSE06 is HSE06's energy and levels on r²SCAN+rVV10's orbitals, without self-consistency. r²SCAN+rVV10's adsorption energies of water, with no vibrations, against 10 heats measured on oxides' powders: 39% off on average (our mark is 25%), and 10 are too large in size; the changes between them are 59% off (mark 50%), and 26 of 33 go the right way. This missed our marks. r²SCAN+rVV10's adsorption energies of water and ammonia, with no vibrations, against 6 from thermal desorption off single faces of TiO2 and MgO: 24% off on average (our mark is 25%), and 5 are too large in size; the changes between them are 40% off (mark 50%), and 6 of 6 go the right way. This met our marks. r²SCAN+rVV10's surface energies with water, against 7 measured on powders: 62% off on average (our mark is 25%), and 0 are too large in size; the changes between them are 92% off (mark 50%), and 13 of 17 go the right way. This missed our marks. A search with twice the effort, from another seed, found a lower form, by over 0.02 J/m², in 3 of 34 films with an ending or moved ions that keep their phase. The largest gain was 0.09 J/m², or 8% of their mean surface energy. The records give the forms so found, but a film with no such start may have missed as much."], "members": [{"member": "n = 1", "r²SCAN+rVV10": -1.697, "r²SCAN": -1.464, "PBEsol": -1.543, "LDA": -2.094, "one-shot HSE06": -1.28, "HSE06": -1.28}, {"member": "n = 2", "note": "The first empty level of the film lies so near the vacuum's that it may be a state of the vacuum.", "r²SCAN+rVV10": -1.301, "r²SCAN": -1.091, "PBEsol": -1.14, "LDA": -1.608, "one-shot HSE06": -0.904, "HSE06": -0.905}], "agreement": {"margin": 0.03, "all methods": {"on_each_member's_sign": {"agree": 2, "disagree": 0}, "on_each_pair's_order": {"agree": 1, "disagree": 0}}, "r²SCAN against r²SCAN+rVV10": {"on_each_member's_sign": {"agree": 2, "disagree": 0}, "on_each_pair's_order": {"agree": 1, "disagree": 0}, "mean_difference": 0.222, "mean_absolute_difference_as_percent_of_the_mean_size": 14.8, "mean_absolute_difference_in_changes_between_members_as_percent_of_their_mean_size": 5.8}, "PBEsol against r²SCAN+rVV10": {"on_each_member's_sign": {"agree": 2, "disagree": 0}, "on_each_pair's_order": {"agree": 1, "disagree": 0}, "mean_difference": 0.158, "mean_absolute_difference_as_percent_of_the_mean_size": 10.5, "mean_absolute_difference_in_changes_between_members_as_percent_of_their_mean_size": 1.8}, "LDA against r²SCAN+rVV10": {"on_each_member's_sign": {"agree": 2, "disagree": 0}, "on_each_pair's_order": {"agree": 1, "disagree": 0}, "mean_difference": -0.352, "mean_absolute_difference_as_percent_of_the_mean_size": 23.5, "mean_absolute_difference_in_changes_between_members_as_percent_of_their_mean_size": 22.7}, "one-shot HSE06 against r²SCAN+rVV10": {"on_each_member's_sign": {"agree": 2, "disagree": 0}, "on_each_pair's_order": {"agree": 1, "disagree": 0}, "mean_difference": 0.407, "mean_absolute_difference_as_percent_of_the_mean_size": 27.2, "mean_absolute_difference_in_changes_between_members_as_percent_of_their_mean_size": 5.1}, "HSE06 against r²SCAN+rVV10": {"on_each_member's_sign": {"agree": 2, "disagree": 0}, "on_each_pair's_order": {"agree": 1, "disagree": 0}, "mean_difference": 0.406, "mean_absolute_difference_as_percent_of_the_mean_size": 27.1, "mean_absolute_difference_in_changes_between_members_as_percent_of_their_mean_size": 5.3}}}, {"quantity": "the mean surface stress, in N/m", "methods_and_checks": ["Single points, in VASP unless another code is named, on r²SCAN+rVV10 structures that the learned potential PET-MAD searched, at 0 K with static nuclei. One-shot HSE06 is HSE06's energy and levels on r²SCAN+rVV10's orbitals, without self-consistency. It hasn't been checked against measurements. A search with twice the effort, from another seed, found a lower form, by over 0.02 J/m², in 3 of 34 films with an ending or moved ions that keep their phase. The largest gain was 0.09 J/m², or 8% of their mean surface energy. The records give the forms so found, but a film with no such start may have missed as much."], "members": [{"member": "n = 1", "r²SCAN+rVV10": 0.47}, {"member": "n = 2", "note": "The first empty level of the film lies so near the vacuum's that it may be a state of the vacuum.", "r²SCAN+rVV10": -0.97}]}]}